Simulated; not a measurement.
{"material": "amorphous Ni₅₂Hf₃₅Al₁₃", "nominal_atomic_percent": {"Al": 13.0, "Hf": 35.0, "Ni": 52.0}, "how_its_cells_were_made": "The learned potential PET-MAD-S 1.6 cooled 6 melts of about 100 atoms (starting temperature 2400 to 2700 K) at 26 to 29 K/ps, with its pressure corrected to DFT's, to 45% of their starting temperature, and then to 300 K in a few ps. VASP, in r²SCAN at one k-point, without spin, then relaxed each glass's atoms and volume at 0 K. So fast a quench leaves more disorder than a real glass has, and the composition may really crystallise or unmix.", "cell": "Number 5 of 6. One cell's values scatter about the glass's.", "atoms_in_the_cell": {"Al": 12, "Hf": 34, "Ni": 50}, "structure": {"method": "A learned potential's quench, relaxed in r²SCAN by VASP.", "cubic_cell_side_angstrom": 11.24, "positions_angstrom": {"Al": [[6.64, 0.44, 1.86], [10.1, 5.93, 5.25], [2.36, 10.16, 1.32], [5.13, 4.74, 10.85], [0.51, 10.34, 8.17], [1.03, 3.67, 9.52], [5.78, 6.08, 8.35], [5.41, 4.92, 4.71], [8.26, 9.26, 6.44], [1.6, 2.24, 4.9], [6.96, 2.03, 7.25], [4.0, 5.09, 2.52]], "Hf": [[2.29, 6.55, 4.34], [6.6, 3.97, 2.11], [4.09, 10.23, 9.45], [10.91, 0.93, 10.13], [4.41, 10.25, 3.64], [5.92, 7.21, 3.17], [4.53, 3.57, 7.04], [9.4, 0.55, 7.25], [9.87, 2.97, 5.41], [0.21, 8.68, 10.59], [0.97, 10.48, 3.98], [8.99, 3.12, 8.99], [7.32, 0.33, 4.62], [2.33, 9.33, 6.33], [5.8, 1.94, 10.57], [6.94, 8.63, 8.96], [7.64, 4.88, 6.65], [9.76, 4.51, 2.49], [7.31, 6.79, 0.35], [10.15, 5.4, 10.8], [2.43, 1.64, 0.02], [9.49, 8.85, 3.65], [1.58, 6.51, 1.11], [8.76, 9.89, 0.21], [10.88, 7.74, 7.49], [8.77, 2.11, 0.67], [4.48, 2.19, 3.63], [1.71, 3.69, 2.34], [5.16, 9.16, 0.9], [2.31, 1.4, 7.95], [3.11, 5.98, 9.19], [1.25, 4.61, 6.77], [5.31, 10.12, 6.6], [10.95, 1.62, 2.6]], "Ni": [[9.46, 9.74, 8.74], [8.02, 5.61, 9.23], [7.57, 4.16, 11.05], [6.35, 3.82, 8.86], [6.25, 7.5, 6.46], [2.87, 8.31, 11.08], [4.2, 3.03, 1.19], [7.89, 4.85, 4.14], [3.05, 0.35, 5.37], [0.7, 6.25, 9.25], [0.41, 7.99, 4.96], [5.15, 1.26, 5.83], [9.2, 7.61, 9.9], [3.35, 8.09, 2.55], [8.03, 7.12, 5.0], [9.89, 0.49, 4.65], [11.16, 10.71, 1.16], [3.06, 4.16, 4.84], [6.39, 10.79, 10.67], [8.39, 0.72, 9.78], [4.44, 6.63, 0.86], [10.02, 7.44, 1.08], [8.96, 11.21, 2.43], [8.46, 7.09, 7.5], [4.27, 8.08, 7.73], [11.19, 2.51, 7.68], [2.54, 4.44, 0.04], [4.85, 1.2, 8.32], [3.7, 3.2, 9.46], [4.37, 0.45, 1.22], [4.33, 8.08, 5.12], [2.37, 1.06, 2.65], [6.73, 2.94, 4.98], [0.61, 0.59, 6.23], [2.02, 8.49, 8.79], [0.71, 8.59, 2.26], [4.96, 7.57, 10.05], [0.46, 4.33, 4.31], [2.05, 6.94, 6.93], [8.43, 6.69, 2.67], [10.13, 5.06, 7.77], [8.37, 2.32, 3.24], [4.16, 5.97, 6.46], [1.77, 10.68, 10.21], [11.21, 3.17, 0.45], [10.56, 9.83, 6.05], [6.64, 9.12, 4.67], [11.16, 6.48, 3.06], [6.98, 11.03, 8.2], [7.28, 9.24, 2.29]]}}, "density": {"method": "The volume that VASP's r²SCAN gave after the learned potential's quench.", "known_error": "Against 31 measured amorphous metals it was 3% high on average, and its root-mean-square error in a change was 9%.", "g_per_cm3": 10.9}, "resistivity": {"method": "Calculated by the Kubo–Greenwood formula, in r²SCAN without spin, by our plane-wave PAW DFT code, at 500 eV on a shifted 3×3×3 mesh. The formula's delta function is broadened to a half-width of 0.1 eV at 1/e of its height. The conductivity is averaged over the axes. The structure is VASP's relaxed one, with no thermal motion, so the temperature enters only by the Fermi function. Spin–orbit coupling, localisation beyond the cell, and a real sample's impurities, voids and surfaces are left out.", "known_error": "It narrowly missed our bar on 93 measured amorphous metals with under 40% of Mn, Fe and Co. It was about 10% low on average, and the root-mean-square error of the logarithm was 26% (32% among films), against 53% for one constant. By a split made afterwards, the 71 that are based on transition metals give 21% against 28%, with 83% of clearly different pairs in the right order, where our bar is 85%. All ten that measure over 300 µΩ cm came out at 0.4 to 0.7 of that. Only one of the 93 held nitrogen, and none was a boride or phosphide of an early transition metal.", "at_300_k_microohm_cm": 165.0, "at_other_broadenings_microohm_cm": {"0.05 eV": 169.0, "0.2 eV": 163.0, "0.4 eV": 164.0}, "notes_on_the_results": {"cautions": ["Among the checked alloys that were calculated at 100 to 200 µΩ cm, one constant did as well as this method (22%), so a small difference from another such alloy may not be real."]}}, "density_of_states": {"method": "Our sums over the same levels, in r²SCAN without spin, by our plane-wave PAW DFT code, each broadened by exp(−x²/s²) with s = 0.15 eV, and counting both spins.", "known_error": "It wasn't checked against measurements. A measured Sommerfeld coefficient is larger than the bare one, by the electrons' coupling to vibrations and spins.", "at_the_fermi_level_per_ev_and_atom": 0.64}, "run_times": ["r²SCAN ground state and Kubo–Greenwood sums in our DFT code (96 atoms): 419 s on 16 vCPUs (AMD EPYC)."]}